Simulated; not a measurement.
{"formula": "BaSe", "space_group": "Fm-3m", "property": "point defect", "of": {"defect": "O on Se's site"}, "method": {"name": "HSE06 supercell at one k-point, with the atoms held where r²SCAN+rVV10 left them after a search in PBEsol, and corrected for its size", "program": "VASP 6.6.1, with our DFT code for the band gap and the permittivities, and pydefect 0.10.1 for the correction", "known_error": "This sort of defect wasn't checked systematically, but donors' levels deeper than 0.1 eV were 0.3 eV from measured ones on average, and anion vacancies' 0.5 eV; it binds localised holes less deeply than our study in r²SCAN, by up to 2 eV in the widest gaps."}, "notes": ["Charges from +2 to −2 were calculated, in a supercell of 54 atoms whose images lie 14.0 Å apart. There, at one mean-value k-point, away from Γ, VASP relaxed 18 defect structures with PBEsol, and then, with r²SCAN+rVV10, the best at each charge that the defect held. A relaxation stops, often at its first step in the second functional, once it is predicted to gain under 4 meV more in the first or 8 meV in the second, and that gain is counted. One that runs out of steps may have up to 50 meV left. The size correction (after Kumagai and Oba) uses a static permittivity of 11.9.", "The remaining notes are on the crystal's structure and ground state.", "The gap in r²SCAN+rVV10 is typically 20 to 30% too narrow, by our tests."], "caution": "Some of these results are doubtful; see the notes after them.", "structure": {"cell": {"a": 6.609}, "sites": [["Ba", "4a", 0, 0, 0], ["Se", "4b", 0.5, 0.5, 0.5]], "relaxed_in": "r²SCAN+rVV10", "starting_structure": "a measured one from the Crystallography Open Database"}, "values": {"host_band_gap_eV": 2.81, "stable_charges": [2, 0], "transition_levels": [{"charges": "+2/0", "above_valence_band_eV": 0.36, "below_conduction_band_eV": 2.45}]}, "ground_state": {"method": "r²SCAN+rVV10", "program": "our DFT code", "energy_above_hull_meV_per_atom": 0, "magnetic_order": "none"}, "notes_on_the_results": {"notes": ["VASP then ran HSE06 on three of the defect's structures and on the perfect cell, with the atoms held. Those are the states that were stable in r²SCAN or might become so, and the hybrid hasn't tested any other charge. The valence-band top is the perfect cell's highest level, moved by r²SCAN's step from its k-point to the true top, and the gap of 2.8 eV is HSE06's by our DFT code.", "As the Fermi level rises through the gap, the defect's charge goes from +2 to 0. (+2/0) lies 0.36 eV above the valence-band top and 2.45 eV below the conduction-band bottom. It takes more than one electron at once (negative U), and there the charge +1 lies 0.45 eV higher. No negative state was found to be stable in the gap.", "Counting from the valence-band top, the study from r²SCAN+rVV10's energies, in the same gap, has (+2/+1) at 0.11 eV; (+1/0) at 0.18 eV. That study's energy at a charge of +1 isn't plain r²SCAN's, whose self-interaction tends to spread a carrier. The trapped hole's energy is taken from its orbital, as calculated in the same structure without that carrier.", "At a charge of 0, it has 3 Ba at 2.64 Å, where Se had 6 Ba at 3.30 Å (of which 3 Ba are now 3.68 Å away), and lies 0.6 Å off the site. At a charge of +2, it has 1 Se at 1.84 Å and 2 Ba at 2.54 Å, where Se had 6 Ba at 3.30 Å (of which 4 Ba are now 4.43 to 5.84 Å away), and lies 2.8 Å off the site.", "At a charge of +2 it has moved so far that it is really an interstitial beside a vacancy. An electron that might trap itself beside it wasn't sought. Only the nearest neighbours are listed, so longer bonds may be left out.", "HSE06 often makes so wide a gap too narrow, by a few tenths of an eV or, in the widest, by over 2 eV, so levels may lie further from one edge or both than is given, and one just inside the true gap may be missed."]}, "run_times": {"this_property": ["Our DFT code, r²SCAN single point, 2 runs (2 atoms): 5 s (5×5×5 k-mesh) and 5 s (8×8×8 k-mesh) on 4 vCPUs (AMD EPYC).", "Our DFT code, r²SCAN single point with band energies, 4 runs (2 atoms): from 4 s (5×5×5 k-mesh, bands at 11 k-points) to 6 s (5×5×5 k-mesh, bands at 47 k-points) on 4 vCPUs (AMD EPYC), summing to 20 s.", "Our DFT code, HSE06 single point with band energies (2 atoms, 5×5×5 k-mesh, bands at 2 k-points): 10 s on 16 vCPUs (AMD EPYC).", "Our DFT code, r²SCAN DFPT Γ-point phonons, permittivity and Born charges with their ground state (2 atoms, 6×6×6 k-mesh, further k-points of its own for the field's response): 13 s on 4 vCPUs (AMD EPYC).", "pydefect, finite-size charge corrections, 22 runs: 2 to 4 s each on 4 vCPUs (AMD EPYC), summing to 59 s.", "Its runs, timed or not, include those on the perfect crystal, and the semilocal search for the defect's structures."]}}